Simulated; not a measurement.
{"formula": "Li2Ti3O7", "space_group": "P2_1/m", "property": "Seebeck coefficient against doping and temperature", "of": {"carriers": "electrons"}, "method": {"name": "Boltzmann equation at a constant relaxation time, on HSE06's bands with spin–orbit coupling, as our own script fitted them to its levels and r²SCAN's", "program": "The DFT code and BoltzTraP2 26.3.1", "known_error": "In our only tests with gaps over 1 eV in r²SCAN, on three oxides and TiCoSb, whose gaps reach 2.2 eV, it fell short of all 14 measured coefficients, typically by a third. Our checks add no k-points between the lines that a note describes, so a value can occasionally be off by several times what they show, above all where many bands cross near an edge, as in a supercell."}, "notes": ["Each mass is that of one parabolic band with as many electrons and the same conductivity or Seebeck coefficient.", "While one sign of carrier conducts, the coefficient depends on how the relaxation time changes with energy, and not on its length. The second set of values has scattering in proportion to the density of states, which in doped crystals missed measurements by more, nearly always falling short, and sometimes had the wrong sign.", "Doping only moves the Fermi level in the static crystal's bands, which is crude at 10²¹ per cm³. Phonon drag and polarons are left out, and whether the crystal can be so doped or so heated isn't calculated.", "The remaining notes are on the crystal's structure and ground state.", "In a wide-gap oxide of Ti, V, Nb, Ta, Mo or W, the gap in r²SCAN is typically 0 to 15% below the measured edge of absorption, by our tests."], "caution": "Some of these results are doubtful; see the notes after them.", "values": {"net_doping_per_cm3": [1e+18, 1e+19, 1e+20, 1e+21], "seebeck_coefficient_microvolt_per_K": {"300 K": [-663, -464, -266, -84], "600 K": [-738, -540, -342, -156], "900 K": [-788, -590, -392, -200]}, "seebeck_coefficient_with_scattering_by_density_of_states_microvolt_per_K": {"300 K": [-648, -450, -251, -47], "600 K": [-698, -500, -301, -102], "900 K": [-741, -542, -344, -148]}, "seebeck_coefficient_by_axis_microvolt_per_K": {"best conducting": {"300 K": [-666, -468, -270, -86], "600 K": [-739, -540, -343, -154], "900 K": [-786, -588, -390, -197]}, "second": {"300 K": [-633, -434, -234, -41], "600 K": [-719, -521, -325, -156], "900 K": [-793, -595, -398, -216]}, "third": {"300 K": [null, null, null, null], "600 K": [null, null, null, null], "900 K": [null, null, null, -295]}}, "conductivity_over_relaxation_time_1e18_per_ohm_m_s": {"300 K": [0.011, 0.11, 1.1, 9.3], "600 K": [0.0085, 0.085, 0.84, 7.2], "900 K": [0.0062, 0.062, 0.61, 5.5]}, "conductivity_over_relaxation_time_by_axis_1e18_per_ohm_m_s": {"best conducting": {"300 K": [0.03, 0.3, 3.0, 26], "600 K": [0.023, 0.23, 2.3, 20], "900 K": [0.017, 0.17, 1.6, 15]}, "second": {"300 K": [0.0038, 0.038, 0.36, 1.9], "600 K": [0.0022, 0.022, 0.22, 1.6], "900 K": [0.0016, 0.016, 0.16, 1.4]}, "third": {"300 K": [null, null, null, null], "600 K": [null, null, null, null], "900 K": [null, null, null, 0.31]}}, "fermi_level_above_the_conduction_band_bottom_eV": {"300 K": [-0.15, -0.09, -0.02, 0.07], "600 K": [-0.34, -0.22, -0.1, 0.04], "900 K": [-0.57, -0.39, -0.21, -0.02]}, "conductivity_mass_in_electron_masses": {"300 K": [2.5, 2.5, 2.5, 3.0], "600 K": [3.3, 3.3, 3.4, 3.9], "900 K": [4.5, 4.6, 4.6, 5.2]}, "seebeck_mass_in_electron_masses": {"300 K": [3.7, 3.7, 3.6, 2.9], "600 K": [3.3, 3.3, 3.3, 3.2], "900 K": [3.3, 3.3, 3.3, 3.2]}, "highest_power_factor_over_relaxation_time_1e10_W_per_m_K2_s": {"300 K": 9.7, "600 K": 18, "900 K": 22}, "doping_at_that_power_factor_per_cm3": {"300 K": 3e+20, "600 K": 8e+20, "900 K": 1e+21}, "seebeck_coefficient_at_that_power_factor_microvolt_per_K": {"300 K": -178, "600 K": -173, "900 K": -200}, "gap_of_these_bands_eV": 4.81}, "structure": {"cell": {"a": 7.535, "b": 3.727, "c": 9.363, "beta": 97.35}, "sites": [["Li", "2e", 0.0741, 0.25, 0.0939], ["Li", "2e", 0.9004, 0.25, 0.6751], ["Ti", "2e", 0.2345, 0.25, 0.8416], ["Ti", "2e", 0.3348, 0.25, 0.5322], ["Ti", "2e", 0.4473, 0.25, 0.2211], ["O", "2e", 0.0093, 0.25, 0.8756], ["O", "2e", 0.1465, 0.25, 0.6291], ["O", "2e", 0.2432, 0.25, 0.3366], ["O", "2e", 0.3207, 0.25, 0.051], ["O", "2e", 0.4929, 0.25, 0.7425], ["O", "2e", 0.5944, 0.25, 0.4513], ["O", "2e", 0.6957, 0.25, 0.1641]], "relaxed_in": "r²SCAN", "starting_structure": "a calculated one from the Materials Project"}, "ground_state": {"method": "r²SCAN", "program": "dft", "energy_above_hull_meV_per_atom": 20, "magnetic_order": "none"}, "notes_on_the_results": {"notes": ["The bands are r²SCAN's, corrected by a fit to HSE06's own levels at 38 k-points. Near the edges the fit misses a point that is left out of it by about 2 meV, on average.", "The bands have a gap of 4.81 eV.", "Within 0.3 eV of their bottom, the conduction bands have minima at Γ (one valley), at the zone-boundary point k = (0, 0, 0.5) (one valley, 0.08 eV higher), at the zone-boundary point k = (0.5, 0, −0.5) (one valley, 0.18 eV higher) and at a point near k = (0.06, 0.31, 0.15) (2 valleys, 0.18 eV higher). Here k is in the reciprocal axes of the conventional cell. Valleys with a barrier of under 15 meV between them count as one. Where two bands cross, the interpolation can make the crossing look like a valley.", "The sums count the calculated bands' states within 1.2 eV of the band edges, with BoltzTraP2's limit on the Fermi function's argument (fd._FD_XMAX) set to 60. For the second set, our script finds the mean squared velocity at each energy in bins of 0.005 meV, on up to eight randomly shifted k-meshes.", "BoltzTraP2 interpolated the bands from 843 k-points that symmetry leaves distinct, and misses further points near the edges by about 1 meV. The crystal's lattice planes lie up to 9.3 Å apart, so each k-point near a band edge was put on a line of 16 across the zone, at right angles to those planes. As a check, the sums were repeated with lines of half as many, and with a Fourier series that is smoother from one line to the next, each time with other random shifts. That changes the given tables of Seebeck coefficients and conductivities by 4% or less, with a coefficient's size taken as at least 86 μV/K and at most 500. The values along an axis are null wherever it conducts under 2% as well as the best, since the fit's errors of a few meV can exceed the bands' own dispersion along it.", "The values without an axis are for grains of all orientations side by side. In so low a symmetry the axes are the conductivity's principal ones, which are found anew at each doping and temperature. It can conduct under 5% as well along the third as it does at best, so the coefficient there is of little use.", "The highest power factor is sought among the dopings of 10¹⁷ to 10²¹ per cm³ that give the coefficient the carriers' own sign, and leave the Fermi level within 0.5 eV of the gap. At 900 K it is still rising at one of those limits.", "The remaining notes are on the crystal's structure and ground state.", "Learned potentials relaxed some other structures of this formula and put them higher, and DFT didn't calculate them, so one may still be lower."]}, "run_times": {"this_property": ["r²SCAN+SOC single point with band energies, 5 runs (24 atoms, 36 k-points): from 11 s (bands at 13 k-points) to 1.7 min (bands at 62 k-points) on 16 vCPUs, summing to 3.6 min.", "Gaussian-process model of a hybrid's correction to the bands, 3 runs: 1 to 2 s each on 4 vCPUs (AMD EPYC), summing to 5 s.", "HSE06+SOC single point with band energies, 3 runs (24 atoms, 18 k-points, light settings): from 1.8 min (bands at 9 k-points) to 2.5 min (bands at 12 k-points) on 32 vCPUs (Intel Xeon), summing to 6.2 min.", "r²SCAN+SOC single point with band energies, 9 runs (24 atoms, 36 k-points): from 39 s to 1.8 min (both of those: bands at 79 k-points) on 16 vCPUs (Intel Xeon), summing to 12 min.", "BoltzTraP2, band interpolation and Boltzmann transport, 3 runs (24 atoms, 24 bands): from 29 s (431 irreducible k-points) to 53 s (843 irreducible k-points) on 4 vCPUs (AMD EPYC), summing to 2.1 min.", "BoltzTraP2, band interpolation and search for valleys (24 atoms, 24 bands, 137 irreducible k-points): 3 s on 4 vCPUs (AMD EPYC).", "Together these used 7.6 vCPU-hours."]}}